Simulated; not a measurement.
{"formula": "Ce5AgSn3", "space_group": "P6_3/mcm", "property": "surface energy and work function", "of": {"face": "(1 0 -1 0)", "termination": "Sn, with Ce at 0.32 Å beneath it as cut"}, "method": {"name": "r²SCAN on a slab", "program": "dft", "known_error": "In our r²SCAN tests on four faces of Fe and Ni, work functions were 0.25 to 1.0 eV too low, and Fe's mean surface energy matched measurement; other magnets' are untested."}, "notes": ["Its f electrons can settle in other orbitals than the crystal's, which isn't checked directly. In our tests that moved a metal's surface energy by about 0.1 J/m², and made an oxide's far too high.", "The surface stress is rough: in our test on one face of a metal, it went from 0.8 to 1.9 N/m with the mesh and the thickness.", "The moments are sizes, for each element's outermost atoms, however deep those lie. Each is within a sphere whose radius is about 0.4 of its atom's shortest bond, so a change in that bond at the face changes the value by that alone.", "The cut breaks 18.8 Ce–Sn (3.33 to 3.47 Å) and 12.5 Ce–Ce (3.86 Å) bonds per nm², for the two new faces together.", "The slab is bare and stoichiometric. A learned potential (PET-OMat) chose its cut and starting positions, from which r²SCAN relaxed it. A reconstruction may have been missed, and no other thickness was tried.", "The values leave out spin–orbit coupling.", "The remaining notes are on the crystal's structure and ground state.", "r²SCAN leaves the 4f electron of trivalent Ce at the Fermi level, which can make an insulator a metal. A partly filled 4f shell has several states in r²SCAN, and a calculation can end in one that is up to 0.1 eV per atom above the lowest.", "r²SCAN can give a metal moments that are too large, or that the real one lacks, and can choose the wrong order."], "caution": "Some of these results are doubtful; see the notes after them.", "values": {"surface_energy_J_per_m2": 0.87, "work_function_eV": 3.7, "tensile_surface_stress_averaged_over_directions_N_per_m": 0.6, "outer_atoms_move_out_from_slab_middle_A": {"Sn": -0.06}, "moment_within_spheres_of_topmost_atoms_μB": {"Ce": 1.42}, "their_moment_within_spheres_in_the_crystal_μB": {"Ce": 1.35}}, "structure": {"cell": {"a": 9.652, "c": 6.619}, "sites": [["Ce", "4d", "1/3", "2/3", 0], ["Ce", "6g", 0.2831, 0, 0.25], ["Ag", "2b", 0, 0, 0], ["Sn", "6g", 0.6283, 0, 0.25]], "relaxed_in": "r²SCAN", "starting_structure": "a calculated one from the Materials Project", "slab": {"atoms": 36, "thickness_A": 16.7, "surface_cell": {"a": 6.62, "b": 9.65, "gamma": 90.0}}}, "ground_state": {"method": "r²SCAN", "program": "dft", "energy_above_hull_meV_per_atom": 14, "magnetic_order": "ferromagnetic"}, "notes_on_the_results": {"notes": ["Those differ slightly, which adds to the error of any difference between the runs, and can by itself fail a check.", "The slab was started in the crystal's magnetic order, and no other was tried, but the spins of some Ce atoms near a face turned over.", "Another cut of this face, which the learned potential puts about as low or lower, wasn't calculated to the end or failed a check."]}, "run_times": {"this_property": ["The learned potential PET-OMat, first guess at the structure, which DFT may not use (18 atoms): 8 s on 4 vCPUs (AMD EPYC).", "The learned potential PET-OMat, screening and relaxations of candidate slabs, 4 runs (at most 96 atoms): from 2.0 min (1 face) to 5.8 min (11 faces) on 16 vCPUs, summing to 13 min.", "r²SCAN relaxation in a fixed cell, 2 runs (36 atoms, 16 k-points, spin-polarised, cell with vacuum): 47 min (14 steps) and 82 min (50 steps) on 16 vCPUs.", "r²SCAN relaxation in a fixed cell (72 atoms, 12 k-points, spin-polarised, cell with vacuum, 16 steps): 50 min on 32 vCPUs (Intel Xeon).", "r²SCAN single point, 3 runs (spin-polarised): from 7.9 min (18 atoms, 390 k-points) to 32 min (36 atoms, 30 k-points, cell with vacuum) on 16 vCPUs, summing to 69 min.", "r²SCAN single point (72 atoms, 24 k-points, spin-polarised, cell with vacuum): 67 min on 32 vCPUs (Intel Xeon).", "r²SCAN relaxation in a fixed cell, unfinished (72 atoms, 12 k-points, spin-polarised, cell with vacuum): 5.2 h on 32 vCPUs (AMD EPYC).", "r²SCAN relaxation in a fixed cell, with its SCF unconverged, 2 runs (72 atoms, 8 k-points, spin-polarised, cell with vacuum): 2.3 to 4.9 h each on 32 vCPUs.", "r²SCAN relaxation in a fixed cell, with its SCF unconverged, 4 runs (36 atoms, spin-polarised, cell with vacuum): from 27 min (16 k-points) to 82 min (24 k-points, 2 steps) on 16 vCPUs, summing to 3.9 h.", "r²SCAN relaxation in a fixed cell, out of memory, 2 runs (spin-polarised, cell with vacuum): 2 s (36 atoms, 24 k-points) and 7 s (72 atoms, 8 k-points) on 32 vCPUs.", "r²SCAN relaxation in a fixed cell, 2 runs (36 atoms, spin-polarised, cell with vacuum): 3.7 h (24 k-points, 7 steps) and 3.9 h (16 k-points, 13 steps) on 32 vCPUs (Intel Xeon).", "r²SCAN single point, with its SCF unconverged, 2 runs (36 atoms, spin-polarised, cell with vacuum): 40 min (36 k-points) and 1.9 h (54 k-points) on 16 vCPUs.", "r²SCAN single point, 3 runs (36 atoms, spin-polarised): from 67 min (240 k-points) to 2.9 h (36 k-points, cell with vacuum) on 32 vCPUs (Intel Xeon), summing to 6.8 h.", "r²SCAN single point, 2 runs (18 atoms, spin-polarised): 11 min (360 k-points) and 41 min (432 k-points) on 16 vCPUs (Intel Xeon).", "Together these used 1092 vCPU-hours.", "These runs were for 8 cuts of its faces together."]}}